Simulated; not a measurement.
{"formula": "CrSn(SO4)2", "space_group": "C2/m", "property": "dielectric response", "method": {"name": "r²SCAN+U (U = 1 eV on Cr) finite displacements for the vibrations and the Born charges, by forces and Berry phases, and HSE06 perturbation theory for the electronic permittivity, at 0 K, in its magnetic order and averaged over that order's domains", "program": "dft", "known_error": "In our tests of this method on magnetic insulators in which HSE06 gave a value, most of them with a U, the electronic permittivity was typically 5% from the measured one (12 crystals, whose mean errors reached 10%), and the static one typically 7% (15, many measured at room temperature, whose mean errors reached 21%)."}, "notes": ["Perturbation theory here doesn't take r²SCAN with spin, so the electronic permittivity is HSE06's, on the same structure.", "The indices and the reflectance, at normal incidence, hold well below the gap and above the vibrations, and the polarisability is by Clausius and Mossotti's relation. A single permittivity is a mean over directions, and the single index and the reflectance follow from the mean electronic permittivity. The principal indices are listed lowest first, and the birefringence is their spread.", "Tensors have x along a and y in the plane of a and b, and a Born tensor is that of the atom at its site's listed position, with a row for each direction of the field. An element's sites are numbered in the structure's order.", "The listed frequencies are harmonic, at Γ and transverse, with each degenerate set given once, and a negative one is imaginary. Stability away from Γ wasn't calculated.", "The values leave out spin–orbit coupling.", "The remaining notes are on the crystal's structure and ground state.", "In our tests on oxides, the gap in r²SCAN with a U missed measured ones by 0.5 eV on average, and was about as often too wide as too narrow.", "r²SCAN+U can choose the wrong magnetic order, or give one to a crystal that really has none."], "caution": "Some of these results are doubtful; see the notes after them.", "structure": {"cell": {"a": 8.439, "b": 5.21, "c": 7.381, "beta": 91.99}, "sites": [["Cr", "2a", 0, 0, 0], ["Sn", "2c", 0, 0, 0.5], ["S", "4i", 0.3705, 0, 0.7748], ["O", "4i", 0.26, 0, 0.9194], ["O", "4i", 0.2975, 0, 0.59], ["O", "8j", 0.0241, 0.2663, 0.2109]], "relaxed_in": "r²SCAN+U (U = 1 eV on Cr)", "starting_structure": "a calculated one from the Alexandria database"}, "values": {"static_permittivity": null, "electronic_permittivity": 3.1, "ionic_permittivity": null, "refractive_index": 1.76, "principal_refractive_indices": [1.746, 1.764, 1.773], "birefringence": 0.027, "reflectance_below_the_gap": 0.076, "electronic_polarisability_Å3_per_formula_unit": 15.9, "static_permittivity_tensor": null, "electronic_permittivity_tensor": [[3.06, 0, -0.03], [0, 3.11, 0], [-0.03, 0, 3.13]], "born_charges_e": [{"site": "Cr", "mean": 2.47, "tensor": [[2.16, 0, 0.32], [0, 2.43, 0], [-0.21, 0, 2.82]]}, {"site": "Sn", "mean": 3.52, "tensor": [[3.42, 0, -0.37], [0, 3.07, 0], [0.35, 0, 4.05]]}, {"site": "S", "mean": 3.97, "tensor": [[3.66, 0, 0.43], [0, 4.82, 0], [-0.22, 0, 3.44]]}, {"site": "O1", "mean": -1.4, "tensor": [[-1.7, 0, 0.55], [0, -1.03, 0], [0.74, 0, -1.47]]}, {"site": "O2", "mean": -1.74, "tensor": [[-2.06, 0, -0.9], [0, -1.2, 0], [-0.76, 0, -1.95]]}, {"site": "O3", "mean": -1.91, "tensor": [[-1.34, -1.07, -0.02], [-0.97, -2.67, 0.14], [0.08, 0.12, -1.73]]}], "infrared_active_frequencies_cm-1": [-25, 28, 80, 92, 121, 134, 185, 280, 304, 414, 472, 572, 593, 637, 952, 958, 1042, 1223], "permittivity_that_each_adds": null, "other_optical_frequencies_cm-1": [90, 93, 118, 134, 199, 266, 414, 462, 584, 587, 655, 933, 963, 1089, 1274], "highest_polar_longitudinal_frequency_cm-1": 1285}, "ground_state": {"method": "r²SCAN+U", "program": "dft", "energy_above_hull_meV_per_atom": 171, "magnetic_order": "antiferromagnetic"}, "notes_on_the_results": {"notes": ["The static permittivity is too unsure to count as a result. A vibration at Γ is imaginary, at 25i cm⁻¹, so in r²SCAN+U the crystal would distort, unless zero-point motion or heat holds it. The ions' response holds only at a minimum. Moving the atoms along the vibration at 25i cm⁻¹ would lower the space group to Cm. From the electrons and the real vibrations alone, the static permittivity would be 52.9 along b, and from 6.64 to 12.3 in the plane of a and c, with a mean of 23.9. That leaves out a polar vibration that came out imaginary or at zero, so a real crystal's value may be far higher for a field along that vibration's dipole.", "The lowest optical vibration's kinetic energy is 64% Sn and 21% O, and the highest one's 56% O and 44% S.", "By site, the lowest vibration's kinetic energy is 64% Sn and 12% O2.", "The structure's symmetry forbids piezoelectricity.", "For comparison, the crystal was relaxed again and calculated wholly in PBEsol, with a U of 2.8 eV on Cr. Its volume there is 0.1% smaller. Its gap on the k-mesh is then 1.82 eV. That gives a mean electronic permittivity of 3.51 and no firm static one, with the lowest vibration at 17 cm⁻¹. That relaxation, and any run in PBEsol with phonons or Berry phases, count in this record's times, but not in its values."]}, "run_times": {"this_property": ["r²SCAN+U finite-difference Γ-point phonons with their ground state (24 atoms, 54 k-points, spin-polarised): 69 min on 16 vCPUs (Intel Xeon).", "r²SCAN+U single point with Berry-phase polarisation, 37 runs (24 atoms, 96 k-points, spin-polarised): 22 s to 1.9 min each on 16 vCPUs, summing to 41 min.", "HSE06 single point (24 atoms, 16 k-points, spin-polarised): 7.3 min on 16 vCPUs (Intel Xeon).", "HSE06 DFPT permittivity and Born charges with their ground state (24 atoms, 16 k-points, further k-points of its own for the field's response, spin-polarised): 5.8 min on 32 vCPUs (Intel Xeon).", "PBEsol+U single point, 2 runs (24 atoms, 36 k-points, spin-polarised): 12 to 19 s each on 16 vCPUs.", "PBEsol+U single point, 2 runs (24 atoms, 16 k-points, spin-polarised, light settings): 10 s each on 4 vCPUs (AMD EPYC).", "PBEsol+U search for the lowest filling of the orbitals, 2 runs (24 atoms, 12 k-points, spin-polarised, light settings): 7 to 39 s each on 4 vCPUs (AMD EPYC).", "PBEsol+U relaxation, 2 runs (24 atoms, spin-polarised): 33 s (36 k-points, 9 steps) and 33 s (128 k-points, 2 steps) on 16 vCPUs (Intel Xeon).", "PBEsol+U single point with band energies, 3 runs (24 atoms, 128 k-points, spin-polarised): from 16 s (bands at 15 k-points) to 35 s (bands at 146 k-points) on 16 vCPUs (AMD EPYC), summing to 73 s.", "PBEsol+U DFPT Γ-point phonons, permittivity and Born charges with their ground state (24 atoms, 54 k-points, further k-points of its own for the field's response, spin-polarised): 3.3 min on 16 vCPUs (Intel Xeon).", "Together these used 36 vCPU-hours."]}}